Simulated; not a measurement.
{"title": "CHF₃ breaking its C–F bond, on bare rutile GeO₂(110)", "sort": "an etchant's dissociation", "process": "chemical etching, by neutral molecules or atoms in a vacuum, with no ions, light or solvent", "equation": "the surface + CHF₃(g) → CHF₂ (on 1 O) + F (on 1 Ge)", "notation": "A star marks an atom that is bound to the rest of the solid, a dot a dangling bond, and (g) one molecule or atom in the gas.", "surface": "bare rutile GeO₂(110).", "molecules": ["CHF₃, trifluoromethane"], "series": [{"series": "A molecule breaks one of its bonds on a bare surface (the surface: bare rutile GeO₂(110))", "what_changes": "the etchant", "here": "CHF₃"}, {"series": "A molecule breaks one of its bonds on a bare surface (the etchant: CHF₃)", "what_changes": "the surface and its site", "here": "bare rutile GeO₂(110)"}], "method": {"slab": "The slab was cut from the bulk crystal, with 4 trilayers, of which the lowest 2 are held. Its back is bare and relaxed. For this record DFT relaxed all but the 72 held atoms of the slab's 144 (Ge₄₈O₉₆), in a periodic cell of 10.62 by 10.62 Å at 72° (1.07 nm²) that is 27.5 Å high. The cell's sides and the held atoms' places were set beforehand, with our DFT code, another plane-wave PAW code.", "dft": "Plane-wave PAW DFT in VASP 6.6.1, with a cutoff of 500 eV, the Γ point alone, Gaussian smearing of 0.01 eV and a dipole correction. Each gas is one molecule in a box, at the same cutoff. The PAW datasets are VASP's C_GW_new, F_GW_new, Ge_d, H_GW and O_GW_new, whose projectors are applied in real space on slabs. Structures were converged on r²SCAN+rVV10's own forces, to 0.03 eV/Å unless a doubt says otherwise, by our optimiser, in which a learned potential only chooses the next point. Each energy is then a single point from a fresh start, with its total moment held at a whole number. Where a closed shell on a slab had orbitals that polarise easily, or a narrow gap, a start with opposed moments was tried too, and a triplet if that won, if the gap was narrow or, in r²SCAN+rVV10, if one atom had filled and empty levels close together. A molecule with a small gap was tried at other total moments. Other methods began from r²SCAN+rVV10's moments, and on a slab kept an open shell's total. The lowest state is given, and that search can miss a lower one. The values in HSE06-D3(BJ), rev-vdW-DF2 and RPBE are such single points on r²SCAN+rVV10's structures, and not those methods' own minima or saddles. RPBE has no dispersion term, so can put a state that dispersion binds, as it does a large adsorbed molecule, far too high. Short launches in RPBE start each run, seed its spins, and print the charges of r²SCAN+rVV10's orbitals, which they then hold still. Their energies and forces, of which VASP can warn, aren't used. HSE06's exact exchange is on VASP's coarser grid (PRECFOCK = Fast), which by an estimate puts about 1% of such cases off by 0.02 to 0.05 eV, or over 10% of a small value.", "search": "Paths were searched with the potential PET-MAD (PET-MAD-S 1.6, learned from r²SCAN without spin), with D3(BJ) added. From 1 choice of reacting atoms it relaxed 110 poses with the bonds half made, tried to climb from 8 of them to saddles, and drove the bonds from 10 other starts, and found 14 paths, repeats included. 5 of the lowest paths were then tried in DFT. The record gives one that runs downhill from the gas if there is one, and otherwise the lowest, preferring those without side reactions. Each saddle has a negative curvature in DFT, and was followed down on both sides. A lower path, or another reaction altogether, may exist. Any barrier between the gas and the path's start wasn't searched for in DFT. Beside those counts, a second search from 22 new starts, with another learned potential, offered DFT two further paths. The lowest product was sought from poses of the whole gas, and then by 207 relaxations in another learned potential, with the fragments set down at random sites or as in like cases' products. DFT relaxed 2 of the forms that those searches gave. The times that are listed leave out those searches' runs on the potentials.", "zero_point_terms": "They are harmonic, from the vibrations of 14 atoms at and around the reacting bonds, with all the others held. DFT's are from central differences of 0.03 Å, which soften the turning of an X–H, so that a free H₂'s or HF's reads up to about 200i cm⁻¹. "}, "known_errors": ["This sort of step hasn't been checked against measurements. Where 17 saddles from the same search were set against experiments, mostly for small molecules on silicon and metals, r²SCAN+rVV10's energy from the gas was off by 0.38 eV on average (70% of their mean size), and too low in 16. These checks, and any counts of repeated searches, are from calculations in our DFT code, another code. The quickest 26 of 28 steps that were searched afresh in both codes had the same sort of outcome, though in one a search found only a part of the path. Their r²SCAN+rVV10 barriers and other energies differed by a mean 0.018 eV (under 2%), and by at most 0.05 eV but for two reaction energies (0.13 and 0.28 eV), whose searches probably found different products. The other 2 weren't compared.", "In a random 44 steps with a whole barrier, a harder search from another seed moved that by a mean 0.04 eV (3%), and lowered no highest saddle by over 0.05 eV, but in two it found only a barrier 0.3 or 0.5 eV (5 or 48%) higher. Of eight with a partial or stray path, it lowered one by 1.05 eV (75% of those barriers' mean). Of 11 with no barrier, it gave a saddle in one. ", "Energies are electronic ones, extrapolated to no smearing, with no zero-point, thermal or entropy terms and no spin–orbit coupling. They hold for this slab and coverage, and the slab's size wasn't varied for this case.", "The usual search tries only some starts, at nearby pairs of sites, so for a dissociation it can miss a much easier route, such as an attack from another side or by a farther atom."], "doubts": ["Binding on this face changes with the number of layers. On the bare slab, split water is bound about 0.1 eV (7%) more weakly than with five or six.", "Some of these results are doubtful; see the notes after them."], "reacting_bonds": {"mechanism_searched": "One C–F bond parts. The halves were drawn towards open atoms of the surface, but are free to end anywhere, or to part further.", "site_and_mechanism": "with F drawn to Ge and C to O", "bonds_to_break": ["F147–C145"], "pairs_that_the_search_drew_together": ["Ge115–F147", "O139–C145"]}, "outcome": "One saddle was found on the path. The lowest product found with no other bond of the gas parted is another form of CHF₂ (on 1 O) + F (on 1 Ge).", "values": [{"quantity": "barrier", "definition": "The energy of the saddle less that of the path's start.", "eV": {"r²SCAN+rVV10": 1.14, "HSE06-D3(BJ)": 1.32, "rev-vdW-DF2": 1.15, "RPBE": 1.36}, "agreement": "The slab's 3 methods with dispersion span 0.18 eV, or 16% of r²SCAN+rVV10's value.", "zero_point_term_to_add_eV": {"r²SCAN+rVV10": -0.07}}, {"quantity": "saddle's energy from the gas", "definition": "The energy of the saddle less that of the reactants apart. It's negative where the saddle lies below the gas's level.", "eV": {"r²SCAN+rVV10": 0.45, "HSE06-D3(BJ)": 0.82, "rev-vdW-DF2": 0.66, "RPBE": 1.54}, "agreement": "The slab's 3 methods with dispersion agree on the sign, and span 0.37 eV, or 82% of r²SCAN+rVV10's value. RPBE, without dispersion, has the same sign as r²SCAN+rVV10.", "zero_point_term_to_add_eV": {"r²SCAN+rVV10": -0.04}}, {"quantity": "reverse barrier", "definition": "The energy of the saddle less that of the path's end.", "eV": {"r²SCAN+rVV10": 2.16, "HSE06-D3(BJ)": 2.35, "rev-vdW-DF2": 2.06, "RPBE": 2.08}, "agreement": "The slab's 3 methods with dispersion span 0.29 eV, or 13% of r²SCAN+rVV10's value.", "zero_point_term_to_add_eV": {"r²SCAN+rVV10": -0.08}}, {"quantity": "largest rise", "definition": "Each method's own largest rise from one state to a later one, between the reactants and the products, among the states that it calculated. In r²SCAN+rVV10 it's from the path's start to the saddle.", "eV": {"r²SCAN+rVV10": 1.14, "HSE06-D3(BJ)": 1.32, "rev-vdW-DF2": 1.15, "RPBE": 1.54}, "agreement": "The slab's 3 methods with dispersion span 0.18 eV, or 16% of r²SCAN+rVV10's value.", "zero_point_term_to_add_eV": {"r²SCAN+rVV10": -0.07}}, {"quantity": "adsorption energy", "definition": "The energy of the path's start less that of the reactants apart. It's negative where the gas binds, before it reacts. Only places near the reacting sites were searched.", "eV": {"r²SCAN+rVV10": -0.69, "HSE06-D3(BJ)": -0.49, "rev-vdW-DF2": -0.49, "RPBE": 0.18}, "agreement": "The slab's 3 methods with dispersion agree on the sign, and span 0.20 eV, or 29% of r²SCAN+rVV10's value. RPBE, without dispersion, has the opposite sign to r²SCAN+rVV10.", "zero_point_term_to_add_eV": {"r²SCAN+rVV10": 0.03}}, {"quantity": "reaction energy", "definition": "The energy of the path's end less that of the reactants apart. It's negative where the step releases energy. The product is the minimum in which this path ends, and may not be the lowest.", "eV": {"r²SCAN+rVV10": -1.71, "HSE06-D3(BJ)": -1.52, "rev-vdW-DF2": -1.39, "RPBE": -0.54}, "agreement": "The slab's 3 methods with dispersion agree on the sign, and span 0.32 eV, or 19% of r²SCAN+rVV10's value. RPBE, without dispersion, has the same sign as r²SCAN+rVV10.", "zero_point_term_to_add_eV": {"r²SCAN+rVV10": 0.04}}, {"quantity": "reaction energy to the lowest product found", "definition": "The energy of the same bond's splitting, to the lowest product of a separate search over sites and conformers, which a learned potential proposed and DFT relaxed. No path to that product was calculated. This case's series take this value. In it C145 is bonded to H146, F148, F149 and O139; F147 is bonded to Ge115.", "eV": {"r²SCAN+rVV10": -1.75, "HSE06-D3(BJ)": -1.57, "rev-vdW-DF2": -1.42, "RPBE": -0.56}, "agreement": "The slab's 3 methods with dispersion agree on the sign, and span 0.33 eV, or 19% of r²SCAN+rVV10's value. RPBE, without dispersion, has the same sign as r²SCAN+rVV10."}], "rate_constants": {"about": "log₁₀ of rates in s⁻¹ over one saddle at one site, by harmonic transition-state theory. Each takes its method's energies, and r²SCAN+rVV10's quantum vibrations of the atoms that the zero-point terms cover, with those under 50 cm⁻¹ raised to that. The spread is that of the methods with dispersion. It isn't the whole error, since tunnelling, other paths, anharmonic motion and the other atoms' entropy are left out. None is given where a barrier is too low for the theory, or from a molecule that the method binds by under 3kT. They haven't been checked against measurements, and aren't rates of growth or etching.", "tables": [{"of": "From the gas over the saddle. It's for a free site and an ideal gas at 1 Torr, and holds while adsorbed molecules mostly desorb again. None is given where they would mostly fill the site.", "rates": [{"celsius": 25, "log10_per_second": {"r²SCAN+rVV10": -6.6, "HSE06-D3(BJ)": -12.8, "rev-vdW-DF2": -10.1, "RPBE": -24.9}, "spread_in_decades": 6.2}, {"celsius": 250, "log10_per_second": {"r²SCAN+rVV10": -3.3, "HSE06-D3(BJ)": -6.9, "rev-vdW-DF2": -5.3, "RPBE": -13.7}, "spread_in_decades": 3.6}, {"celsius": 600, "log10_per_second": {"r²SCAN+rVV10": -1.3, "HSE06-D3(BJ)": -3.5, "rev-vdW-DF2": -2.5, "RPBE": -7.6}, "spread_in_decades": 2.2}]}, {"of": "From the path's start over the saddle. The molecule can desorb instead, so this doesn't rank gases by how readily they react.", "rates": [{"celsius": 25, "log10_per_second": {"r²SCAN+rVV10": -6.2, "HSE06-D3(BJ)": -9.2, "rev-vdW-DF2": -6.4, "RPBE": null}, "spread_in_decades": 3.0}, {"celsius": 250, "log10_per_second": {"r²SCAN+rVV10": 1.6, "HSE06-D3(BJ)": -0.1, "rev-vdW-DF2": 1.5, "RPBE": null}, "spread_in_decades": 1.7}, {"celsius": 600, "log10_per_second": {"r²SCAN+rVV10": 5.8, "HSE06-D3(BJ)": 4.8, "rev-vdW-DF2": 5.7, "RPBE": null}, "spread_in_decades": 1.0}]}, {"of": "Backwards from the path's end over the saddle. ", "rates": [{"celsius": 25, "log10_per_second": {"r²SCAN+rVV10": -22.7, "HSE06-D3(BJ)": -25.8, "rev-vdW-DF2": -20.9, "RPBE": -21.3}, "spread_in_decades": 4.9}, {"celsius": 250, "log10_per_second": {"r²SCAN+rVV10": -7.4, "HSE06-D3(BJ)": -9.2, "rev-vdW-DF2": -6.4, "RPBE": -6.6}, "spread_in_decades": 2.8}, {"celsius": 600, "log10_per_second": {"r²SCAN+rVV10": 0.7, "HSE06-D3(BJ)": -0.3, "rev-vdW-DF2": 1.4, "RPBE": 1.2}, "spread_in_decades": 1.7}]}]}, "states": {"about": "All of these are r²SCAN+rVV10's, unless a key names another method. An atom's number is its place in the cell, and a bonded neighbour is any atom within about 1.3 times the sum of the covalent radii, which at a saddle can be a mere contact. Energies count from the surface before the step, with any arriving gas far away. An imaginary wavenumber is from DFT's curvature along a direction that the optimiser's model gave, so its size is roughly a lower limit. Stiff vibrations are the harmonic ones above 1300 cm⁻¹, of the atoms around the reacting bonds alone. A slab's gap and edges are those of the whole thin slab at its k-points, surface states and underside included, so they aren't the material's own. Where a molecule has no bound empty level, its LUMO is a state of its box. The dipole is the whole cell's, and is positive where its positive end is on top. Bader's charges are from VASP's smooth valence density, in basins that critic2 found, and in tests lay up to 0.23 e from those of our DFT code (about 6% of Si's, and 10% of H's). ", "in_order": [{"state": "the surface before the step", "is": "a minimum", "bonded_neighbours_Å": {"Ge115": "O103 1.80, O132 1.87, O127 1.87, O138 1.87, O133 1.87", "O139": "Ge121 1.79, Ge126 1.79"}, "bader_charges_e": {"Ge115": 2.5, "O139": -1.21}, "gap_eV": {"r²SCAN+rVV10": 2.26, "HSE06-D3(BJ)": 3.49}, "band_edges_from_the_vacuum_eV": {"r²SCAN+rVV10": {"highest_filled": -8.28, "lowest_empty": -6.02}, "HSE06-D3(BJ)": {"highest_filled": -9.17, "lowest_empty": -5.68}}, "dipole_e_Å": -0.01}, {"state": "the arriving gas", "is": "a molecule of CHF₃", "lengths_Å": {"F147–C145": 1.34}, "stiff_vibrations_per_cm": [1368, 1372, 3106], "bonded_neighbours_Å": {"C145": "H146 1.09, F147 1.34, F149 1.34, F148 1.34", "F147": "C145 1.34"}, "bader_charges_e": {"C145": 1.88, "F147": -0.67}, "homo_lumo_gap_eV": {"r²SCAN+rVV10": 9.81, "HSE06-D3(BJ)": 10.62}}, {"state": "the path's start", "is": "a minimum", "energy_eV": -0.69, "lengths_Å": {"F147–C145": 1.38, "Ge115–F147": 2.44, "O139–C145": 3.19}, "stiff_vibrations_per_cm": [1319, 1398, 3148], "bonded_neighbours_Å": {"Ge115": "O103 1.82, O132 1.86, O138 1.87, O127 1.87, O133 1.87", "O139": "Ge121 1.80, Ge126 1.80", "C145": "H146 1.09, F148 1.32, F149 1.35, F147 1.38", "F147": "C145 1.38"}, "bader_charges_e": {"Ge115": 2.52, "O139": -1.23, "C145": 1.77, "F147": -0.67, "sum over the atoms from the gas": 0.01}, "gap_eV": {"r²SCAN+rVV10": 2.29, "HSE06-D3(BJ)": 3.52}, "dipole_e_Å": 0.16}, {"state": "the saddle", "is": "a saddle", "energy_eV": 0.45, "lengths_Å": {"F147–C145": 2.34, "Ge115–F147": 1.81, "O139–C145": 2.7}, "stiff_vibrations_per_cm": [1362, 1492, 2457], "bonded_neighbours_Å": {"Ge115": "F147 1.81, O127 1.89, O132 1.89, O133 1.89, O138 1.90, O103 1.97", "O139": "Ge126 1.83, Ge121 1.83", "C145": "H146 1.14, F149 1.26, F148 1.26", "F147": "Ge115 1.81"}, "bader_charges_e": {"Ge115": 2.59, "O139": -1.25, "C145": 1.58, "F147": -0.72, "sum over the atoms from the gas": 0.04}, "gap_eV": {"r²SCAN+rVV10": 2.27, "HSE06-D3(BJ)": 3.53}, "dipole_e_Å": 0.69}, {"state": "the path's end", "is": "a minimum", "energy_eV": -1.71, "lengths_Å": {"F147–C145": 3.75, "Ge115–F147": 1.74, "O139–C145": 3.07}, "stiff_vibrations_per_cm": [1357, 1377, 3103], "bonded_neighbours_Å": {"Ge115": "F147 1.74, O132 1.89, O127 1.90, O133 1.90, O138 1.92, O103 2.02", "O139": "Ge126 1.79, Ge121 1.80", "C145": "H146 1.09, F148 1.34, F149 1.36, O144 1.39", "F147": "Ge115 1.74"}, "bader_charges_e": {"Ge115": 2.59, "O139": -1.22, "C145": 1.76, "F147": -0.72, "sum over the atoms from the gas": -0.12}, "gap_eV": {"r²SCAN+rVV10": 2.32, "HSE06-D3(BJ)": 3.55}, "dipole_e_Å": -0.01, "other_bonds_since_the_reactants": "O144–C145 formed"}]}, "structures": {"about": "Positions in Å of the reacting groups and the atoms that hold them, with the vacuum along +z. The minima and saddles are r²SCAN+rVV10's. The slab is periodic in its plane, so two bonded atoms may be printed a cell apart.", "the path's start": "O103 8.80 2.52 14.68; Ge115 8.80 2.52 16.50; Ge121 11.78 0.84 16.86; Ge126 9.46 -0.85 16.82; O127 9.29 4.30 16.77; O132 6.95 2.62 16.72; O133 10.64 2.42 16.75; O138 8.31 0.73 16.72; O139 10.59 0.01 17.93; O144 8.29 -1.66 17.93; C145 8.23 1.31 19.63; H146 8.85 0.44 19.42; F147 8.72 2.41 18.94; F148 8.21 1.65 20.91; F149 6.96 1.13 19.22", "the saddle": "O103 8.80 2.52 14.75; Ge115 8.80 2.52 16.72; Ge121 11.78 0.87 16.83; Ge126 9.45 -0.86 16.73; O127 9.32 4.33 16.73; O132 6.92 2.59 16.72; O133 10.69 2.43 16.69; O138 8.29 0.69 16.67; O139 10.56 0.02 17.90; O144 8.32 -1.65 17.94; C145 8.45 0.37 19.55; H146 9.33 0.35 18.83; F147 8.83 2.45 18.53; F148 8.68 0.25 20.78; F149 7.22 0.55 19.32", "the path's end": "O103 8.80 2.52 14.75; Ge115 8.80 2.51 16.78; Ge121 11.80 0.89 16.87; Ge126 9.52 -0.78 16.70; O127 9.32 4.34 16.71; O132 6.91 2.59 16.70; O133 10.70 2.43 16.68; O138 8.29 0.67 16.68; O139 10.60 0.01 17.89; O144 8.32 -1.67 17.96; C145 8.09 -1.15 19.23; H146 8.93 -0.51 19.53; F147 8.82 2.46 18.52; F148 7.93 -2.17 20.09; F149 6.94 -0.43 19.24"}, "notes_on_the_results": {"doubts": ["Another proposed path, which might be lower, came to nothing in DFT. It reacted in another way first."]}, "run_times": ["search for the step's paths with the learned potential PET-MAD and D3(BJ) (149 atoms): 6,602 s on 16 vCPUs (AMD EPYC).", "starts for a second search with the learned potential PET-MAD and D3(BJ) (149 atoms): 364 s on 8 vCPUs (AMD EPYC).", "searches for saddles and their ends with a learned potential, and not DFT (149 atoms): 31 s on one shared H100.", "single points on a second search's paths with the learned potential PET-MAD and D3(BJ) (149 atoms): 110 s on 4 vCPUs (AMD EPYC).", "r²SCAN+rVV10 relaxation in VASP, with the learned potential PET-MAD choosing the steps, 5 runs (144 to 149 atoms): 615 to 1,275 s each on 32 vCPUs (AMD EPYC, Intel Xeon).", "r²SCAN+rVV10 single point in VASP, after a rough start in RPBE, 8 runs (144 to 149 atoms): 544 to 4,642 s each on 32 vCPUs (AMD EPYC, Intel Xeon).", "r²SCAN+rVV10 relaxation of a molecule in VASP, with the learned potential PET-MAD choosing the steps (5 atoms): 305 s on 8 vCPUs (AMD EPYC).", "r²SCAN+rVV10 single point of a molecule in VASP, after a rough start in RPBE (5 atoms): 122 s on 8 vCPUs (AMD EPYC).", "r²SCAN+rVV10 search for saddles and their ends in VASP, with the learned potential PET-MAD choosing the steps (149 atoms): 25,337 s on 32 vCPUs (AMD EPYC).", "rev-vdW-DF2 single point in VASP, after a rough start in RPBE, 5 runs (144 to 149 atoms): 458 to 767 s each on 16 vCPUs (AMD EPYC, Intel Xeon).", "RPBE single point in VASP, after a rough start in RPBE, 5 runs (144 to 149 atoms): 357 to 711 s each on 16 vCPUs (AMD EPYC).", "HSE06-D3(BJ) single point in VASP, after a rough start in RPBE, 5 runs (144 to 149 atoms): 1,220 to 1,930 s each on 32 vCPUs (AMD EPYC, Intel Xeon).", "rev-vdW-DF2 single point of a molecule in VASP, after a rough start in RPBE (5 atoms): 44 s on 8 vCPUs (Intel Xeon).", "RPBE single point of a molecule in VASP, after a rough start in RPBE (5 atoms): 19 s on 8 vCPUs (Intel Xeon).", "HSE06-D3(BJ) single point of a molecule in VASP, after a rough start in RPBE (5 atoms): 35 s on 8 vCPUs (Intel Xeon).", "r²SCAN+rVV10 force constants by finite differences in VASP, 4 runs (144 to 149 atoms): 11,778 to 18,707 s each on 32 vCPUs (AMD EPYC, Intel Xeon).", "r²SCAN+rVV10 force constants by finite differences in VASP (5 atoms): 660 s on 8 vCPUs (AMD EPYC)."]}